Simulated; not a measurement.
{"formula": "AlF3", "space_group": "R-3c", "property": "point defect", "of": {"defect": "interstitial Fe"}, "method": {"name": "DD-RSH-CAM supercell at one k-point, with the atoms relaxed from where r²SCAN left them after a search in PBEsol, and corrected for its size, with r²SCAN's changes of energy in a larger supercell of 152 atoms", "program": "VASP 6.6.1, with our DFT code for the band gap and the permittivities, and pydefect 0.10.1 for the correction", "known_error": "Only four levels of V to Ni in semiconductors were checked, which were 0.5 eV from measured ones on average and up to 1.2; those tests had no larger supercell and no relaxation in the hybrid. This method failed a later check on impurities of many sorts, though it would have passed without the cases in Ge. It missed 6 of 24 measured levels, and we allowed at most a fifth. With each missed one put at a band edge, it was off by 19% of the gap on average, and a guess of mid-gap by 28%. That leaves out 82 more, which it hadn't settled or hadn't been run for. Of the 17 in hosts other than Ge it missed 3, and was off by 14%, against that guess's 25%."}, "notes": ["Charges from +4 to −4 were calculated, in a supercell of 64 atoms whose images lie 9.8 Å apart. There, at one mean-value k-point, away from Γ, VASP relaxed 55 defect structures with PBEsol, and then, with r²SCAN, the best at each charge that the defect held. A relaxation stops, often at its first step in the second functional, once it is predicted to gain under 4 meV more in the first or 8 meV in the second, and that gain is counted. One that runs out of steps may have up to 50 meV left. The size correction (after Kumagai and Oba) uses a static permittivity of 4.7 to 4.9 by axis.", "Only its likeliest places were calculated, so a lower one may have been missed.", "The remaining notes are on the crystal's structure and ground state.", "The gap of a halide in r²SCAN is typically 25 to 35% too narrow, by our tests."], "caution": "Some of these results are doubtful; see the notes after them.", "structure": {"cell": {"a": 4.884, "c": 12.482}, "sites": [["Al", "6b", 0, 0, 0], ["F", "18e", 0.4136, 0, 0.25]], "relaxed_in": "r²SCAN", "starting_structure": "a measured one from the Crystallography Open Database"}, "values": {"stable_charges": null, "transition_levels": null}, "ground_state": {"method": "r²SCAN", "program": "our DFT code", "energy_above_hull_meV_per_atom": 0, "magnetic_order": "none"}, "notes_on_the_results": {"notes": ["VASP then relaxed the perfect cell and nine of the defect's structures in DD-RSH-CAM, on the same lattice. The perfect cell's atoms moved by up to 0.13 Å, which gained 0.80 eV, and the defect's structures were given the same moves beforehand. The valence-band top is the perfect cell's highest level, moved by r²SCAN's step from its k-point to the true top. The gap of 15.63 eV is DD-RSH-CAM's by our DFT code on r²SCAN's structure, plus the 0.14 eV by which relaxing widened it at the cell's k-point. DD-RSH-CAM's share of exact exchange falls from 100% at short range to 52% at long range, which is the inverse of the crystal's electronic permittivity, and is half way between at 0.3 Å.", "With r²SCAN, VASP also relaxed the states that are stable or nearly so in a larger supercell, of 152 atoms whose images lie 12.5 Å apart, and corrected them likewise. That changed their energies by +0.33 eV at +3, 0.00 eV at +2, −0.02 eV at +1, −0.08 eV at 0, −0.34 eV at −1, −0.26 eV at −2 and −0.78 eV at −3. DD-RSH-CAM wasn't run in that cell, and its energies at those charges are given the same changes. A still larger cell might move a level by up to as much again, either way.", "Its levels in DD-RSH-CAM aren't settled, since not every run finished soundly.", "Counting from the valence-band top, the study from r²SCAN's energies, in HSE06's gap of 10.5 eV, has (+3/+2) at 1.92 eV; (+2/+1) at 5.97 eV; (+1/−1) at 9.04 eV; (−1/−3) at 10.40 eV. That puts (+3/+2) 8.59 eV, (+2/+1) 4.54 eV, (+1/−1) 1.47 eV and (−1/−3) 0.11 eV below HSE06's conduction-band bottom.", "These further numbers aren't settled. A state at a charge of +4 isn't counted, since in the hybrid even the atoms far from the defect moved a long way. If it is counted, then by DD-RSH-CAM's own states, at +4, +3, +2, +1, 0, −1, −2, −3 and −4, (+4/+3) lies 1.14 eV above the valence-band top, (+3/+2) lies 4.44 eV above the valence-band top, (+2/+1) lies 4.86 eV below the conduction-band bottom, (+1/−1) lies 3.20 eV below the conduction-band bottom and (−1/−3) lies 1.77 eV below the conduction-band bottom.", "The functionals r²SCAN and HSE06 agree that this defect can turn positive (a donor level) or negative (an acceptor level), and that it is stable at a charge of +3, +2, +1, −1 and −3. A level counts here however deep it is, and needn't dope the crystal. The defect has no settled list of charges in DD-RSH-CAM. Of the levels that can be compared, (+3/+2) differs most: r²SCAN and HSE06 put it 18% and 15% of the way up their gaps, and differ by 3% of the gap. Levels that aren't settled in DD-RSH-CAM are left out of this comparison, and the functionals may differ more on those. These results aren't independent: each hybrid starts from r²SCAN's structures and spins and tries no other charge, and r²SCAN takes HSE06's band edges."]}, "run_times": {"this_property": ["Our DFT code, r²SCAN DFPT permittivity and Born charges with their ground state (8 atoms, 5×5×5 k-mesh, further k-points of its own for the field's response): 6 s on 4 vCPUs (AMD EPYC).", "Our DFT code, RPA@r²SCAN dielectric matrix at one q-point with its ground state (8 atoms, 9 k-points, 772 empty bands, 150 eV screening cutoff): 7 s on 4 vCPUs (AMD EPYC).", "Our DFT code, DD-RSH-CAM single point (8 atoms, 4×4×4 k-mesh): 6 s on 16 vCPUs (AMD EPYC).", "Our DFT code, DD-RSH-CAM's screened stand-in single point with band energies (8 atoms, 4×4×4 k-mesh, bands at 1 k-point): 11 s on 16 vCPUs (AMD EPYC).", "Our DFT code, r²SCAN single point (8 atoms, 5×5×5 k-mesh): 4 s on 4 vCPUs (AMD EPYC).", "Our DFT code, HSE06 single point with band energies (8 atoms, 4×4×4 k-mesh, bands at 1 k-point): 8 s on 16 vCPUs (AMD EPYC).", "Our DFT code, r²SCAN single point with band energies (8 atoms, 6×6×6 k-mesh, bands at 4 k-points): 4 s on 4 vCPUs (AMD EPYC).", "Our DFT code, r²SCAN DFPT Γ-point phonons, permittivity and Born charges with their ground state (8 atoms, 5×5×5 k-mesh, further k-points of its own for the field's response): 8 s on 16 vCPUs (AMD EPYC).", "pydefect, finite-size charge corrections, 73 runs: 1 to 4 s each on 4 vCPUs, summing to 3.1 min.", "Its runs, timed or not, include those on the perfect crystal, and the semilocal search for the defect's structures."]}}